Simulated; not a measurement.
{"formula": "AgBiSbS4", "space_group": "Imma", "property": "phonon spectrum", "method": {"name": "harmonic phonons by finite displacements in r²SCAN+rVV10", "program": "Our DFT code for the forces and phonopy 4.13 for the interpolation, with our own scripts for the force constants and sums", "known_error": "In our tests of r²SCAN, 11 of 136 crystals with a measured structure had an imaginary mode, and in 7 crystals whose lowest mode was at 20i to 73i cm⁻¹, VASP's lay within 9 cm⁻¹ of it."}, "notes": ["The force constants are from frozen waves at 5 distinct wavevectors, on a superlattice that is at least 15 Å across.", "The electrons are smeared by 0.15 eV, which weakens any anomaly that comes from the Fermi surface.", "The zone's boundary is listed only where a wave doubles the cell.", "In a metal an imaginary mode can depend on the functional: in our test on a compound without moments, one of about 70i cm⁻¹ in r²SCAN was a real 75 in PBEsol.", "The k-points can move a metal's low modes far: in our tests a denser mesh raised one by half in one metal, and made a large imaginary one real in another.", "The dispersion's lines are in the reciprocal axes of the conventional cell, and run from Γ up to the wave that doubles the primitive cell. A point with * is interpolated, which is least sure for the lowest branches, and can make a real mode imaginary.", "A negative frequency is an imaginary one.", "Wavevectors q are in the reciprocal axes of the conventional cell.", "The vibrations are calculated without spin–orbit coupling, which can shift them with such heavy atoms."], "caution": "Some of these results are doubtful; see the notes after them.", "structure": {"cell": {"a": 7.714, "b": 7.975, "c": 11.218}, "sites": [["Ag", "4e", 0, 0.25, 0.6299], ["Bi", "4a", 0, 0, 0], ["Sb", "4c", 0.25, 0.25, 0.25], ["S", "8h", 0, 0.0162, 0.2523], ["S", "8i", 0.2471, 0.25, 0.4839]], "relaxed_in": "r²SCAN+rVV10", "starting_structure": "a calculated one from the Alexandria database"}, "values": {"has_imaginary_modes": true, "most_imaginary_frequency_cm-1": -140, "most_imaginary_at": "q = (0, 0, 1)", "highest_frequency_cm-1": 303, "optical_frequencies_at_gamma_cm-1": [32, 39, 40, 51, 58, 61, 64, 66, 70, 71, 77, 107, 113, 121, 121, 129, 130, 130, 134, 145, 147, 149, 153, 163, 193, 201, 203, 216, 219, 228, 230, 256, 269, 272, 275, 279, 287, 289, 299], "frequencies_at_zone_boundary_cm-1": {"q = (0, 0, 1)": [-140, 9, 37, 39, 42, 48, 60, 60, 60, 60, 64, 72, 84, 96, 106, 111, 112, 114, 117, 122, 128, 134, 138, 140, 147, 174, 174, 187, 188, 195, 211, 216, 217, 241, 263, 266, 272, 275, 278, 281, 294, 295], "q = (0, 1/2, 1/2)": [-55, 18, 27, 36, 38, 39, 51, 58, 59, 61, 64, 66, 86, 86, 95, 99, 111, 123, 123, 131, 138, 141, 146, 149, 150, 156, 156, 195, 202, 204, 208, 211, 228, 234, 265, 265, 272, 277, 280, 284, 292, 303], "q = (1/2, 1/2, 0)": [-27, -27, 28, 28, 37, 37, 57, 57, 58, 58, 65, 65, 82, 82, 102, 102, 111, 111, 128, 128, 131, 131, 140, 140, 162, 162, 167, 167, 203, 203, 210, 210, 231, 231, 266, 266, 270, 270, 282, 282, 292, 292], "q = (1/2, 0, 1/2)": [-25, 18, 23, 28, 33, 45, 52, 56, 57, 58, 58, 64, 73, 96, 102, 106, 109, 111, 112, 113, 133, 134, 140, 145, 145, 150, 171, 171, 182, 210, 211, 219, 228, 239, 255, 272, 273, 274, 279, 279, 289, 301]}, "dispersion_cm-1": {"(ζ, 0, 0)": {"ζ = 0": [0, 0, 0, 32, 39, 40, 51, 58, 61, 64, 66, 70, 71, 77, 107, 113, 121, 121, 129, 130, 131, 134, 145, 147, 149, 153, 163, 193, 201, 203, 216, 219, 228, 230, 256, 269, 272, 275, 279, 287, 289, 299], "ζ = 1/2*": [-59, 20, 29, 35, 47, 48, 53, 55, 56, 60, 61, 77, 84, 84, 101, 102, 107, 109, 113, 127, 128, 131, 137, 142, 151, 154, 161, 181, 185, 206, 209, 221, 226, 237, 256, 267, 275, 277, 280, 280, 288, 299], "ζ = 1": [-140, 9, 37, 39, 42, 48, 60, 60, 60, 60, 64, 72, 84, 96, 106, 111, 112, 114, 117, 122, 128, 134, 138, 140, 147, 174, 174, 187, 188, 195, 211, 216, 217, 241, 263, 266, 272, 275, 278, 281, 294, 295]}, "(0, ζ, 0)": {"ζ = 0": [0, 0, 0, 32, 39, 40, 51, 58, 61, 64, 66, 70, 71, 77, 107, 113, 121, 121, 129, 130, 131, 134, 145, 147, 149, 153, 163, 193, 201, 203, 216, 219, 228, 230, 256, 269, 272, 275, 279, 287, 289, 299], "ζ = 1/2*": [-65, 27, 30, 36, 42, 44, 55, 57, 59, 63, 67, 74, 74, 80, 84, 113, 116, 120, 127, 127, 136, 142, 144, 145, 156, 158, 164, 195, 195, 205, 206, 215, 228, 232, 261, 265, 272, 278, 280, 288, 291, 300], "ζ = 1": [-140, 9, 37, 39, 42, 48, 60, 60, 60, 60, 64, 72, 84, 96, 106, 111, 112, 114, 117, 122, 128, 134, 138, 140, 147, 174, 174, 187, 188, 195, 211, 216, 217, 241, 263, 266, 272, 275, 278, 281, 294, 295]}, "(0, 0, ζ)": {"ζ = 0": [0, 0, 0, 32, 39, 40, 51, 58, 61, 64, 66, 70, 71, 77, 107, 113, 121, 121, 129, 130, 131, 134, 145, 147, 149, 153, 163, 193, 201, 203, 216, 219, 228, 230, 256, 269, 272, 275, 279, 287, 289, 299], "ζ = 1/2*": [-88, 13, 22, 37, 39, 42, 48, 57, 59, 62, 62, 66, 77, 79, 87, 115, 120, 121, 126, 131, 133, 135, 139, 145, 155, 156, 168, 194, 195, 202, 208, 218, 222, 233, 260, 265, 273, 276, 279, 285, 291, 300], "ζ = 1": [-140, 9, 37, 39, 42, 48, 60, 60, 60, 60, 64, 72, 84, 96, 106, 111, 112, 114, 117, 122, 128, 134, 138, 140, 147, 174, 174, 187, 188, 195, 211, 216, 217, 241, 263, 266, 272, 275, 278, 281, 294, 295]}}, "density_of_states": {"bin_width_cm-1": 20, "percent_of_modes": [1, 8, 11, 8, 5, 8, 10, 8, 4, 4, 7, 5, 1, 10, 7, 1], "percent_imaginary": 2.1}, "mean_frequency_cm-1": null, "zero_point_energy_meV_per_atom": null, "vibrational_entropy_J_per_K_mol_atoms": null, "isochoric_heat_capacity_J_per_K_mol_atoms": null}, "ground_state": {"method": "r²SCAN+rVV10", "program": "our DFT code", "energy_above_hull_meV_per_atom": 70, "magnetic_order": "none"}, "notes_on_the_results": {"notes": ["The imaginary modes weren't calculated again with more k-points, although too few can make one where the bands are steep.", "There are imaginary modes at 4 of the 5 wavevectors that were calculated. The lowest calculated mode is 140i cm⁻¹ at the zone-boundary point q = (0, 0, 1). It has 99% of its kinetic energy on S. S moves furthest. So the crystal, as calculated, would distort at 0 K, unless zero-point motion prevents it. Heat can make such a structure stable, which harmonic phonons can't show.", "The sums over the modes don't count as values, since they need every mode to be real. With every imaginary mode, which is 2.1% of all, taken as a real one of the same size, the sums over the zone give a mean frequency of 147 cm⁻¹, a zero-point energy of 27.3 meV per atom, and at 298 K an entropy of 39.7 and a heat capacity of 23.6 J/(K·mol of atoms). The lowest gap in the spectrum runs from 241 to 255 cm⁻¹."]}, "run_times": {"this_property": ["Our DFT code, r²SCAN+rVV10 single point (14 atoms, 128 k-points): 29 s on 4 vCPUs (AMD EPYC).", "Our DFT code, r²SCAN+rVV10 single point, 64 runs: from 15 s (14 atoms, 128 k-points) to 56 s (28 atoms, 64 k-points) on 16 vCPUs (AMD EPYC), summing to 38 min.", "phonopy, phonon spectrum and thermal properties from given force constants (14 atoms): 2 s on 4 vCPUs (Intel Xeon).", "phonopy, phonon density of states from given force constants (14 atoms): 2 s on 4 vCPUs (Intel Xeon).", "phonopy, phonon dispersion from given force constants (14 atoms): 1 s on 4 vCPUs (Intel Xeon).", "Together these used 10 vCPU-hours."]}}